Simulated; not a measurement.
{"formula": "InSb", "space_group": "P6_3mc", "property": "Mössbauer parameters", "of": {"nucleus": "121Sb"}, "method": {"name": "r²SCAN+rVV10", "program": "dft", "known_error": "In our tests its isomer shifts missed 16 measured ones by 0.5 mm/s on average, and its quadrupole couplings missed 83 measured ones of various elements, three of them Sb's, by 10% in the median."}, "notes": ["The parameters are for atoms at rest. The coupling is eQVzz, for a tabulated quadrupole moment Q of −543 mb (Stone, IAEA, INDC(NDS)-0833, 2021).", "The isomer shift is against InSb, from the density at the nucleus by a straight line that is fitted to measured shifts. In our tests that line put InSb itself at +0.47 mm/s, and not at zero. How well it ranks similar crystals hasn't been tested.", "Spin–orbit coupling is left out, which can move the gradients at and beside In and Sb. In our tests it moved some heavy elements' by next to nothing, and Bi's in Bi₂Se₃ by over half.", "The remaining notes are on the crystal's structure and ground state.", "A real form can lie above another if it is made at high pressure or temperature. DFT can also misrank two forms, as r²SCAN puts rutile above anatase, and hcp Co above bcc.", "With spin–orbit coupling a gap in r²SCAN+rVV10 is usually too narrow, so it needn't be nearer the real one than the gap without."], "caution": "The crystal's structure or ground state is in some doubt; see the notes after the results.", "values": {"sites": {"Sb": {"isomer_shift_mm_per_s": 0.52, "quadrupole_coupling_mm_per_s": -0.63, "Vzz_1e21_V_per_m2": 1.43, "asymmetry": 0, "Vzz_axis": "along c (towards a neighbouring In)"}}}, "structure": {"cell": {"a": 4.598, "c": 7.575}, "sites": [["In", "2b", "1/3", "2/3", 0], ["Sb", "2b", "1/3", "2/3", 0.3738]], "relaxed_in": "r²SCAN+rVV10", "starting_structure": "a calculated one from the Materials Project"}, "ground_state": {"method": "r²SCAN+rVV10", "program": "dft", "energy_above_hull_meV_per_atom": 9, "magnetic_order": "none"}, "notes_on_the_results": {"notes": ["By Löwdin's projections, Sb's valence shell holds 1.47 s and 3.52 p electrons, of which the p orbital along the axis of Vzz holds 1.17 electrons, and the two across it 1.18 each on average. These counts move charge from anions to cations, so they compare only between sites with like neighbours, and to about 0.03 electron. So small an imbalance says little about the gradient. In a few test crystals an s electron was worth about −19 mm/s of shift, and a p electron +1.", "The remaining notes are on the crystal's structure and ground state.", "The crystal lies 9 meV per atom above another structure of this formula, a measured one (COD 1538815) in space group F-43m.", "In r²SCAN+rVV10, a gap as narrow as this crystal's is often half the real one, or less."]}, "run_times": {"this_property": ["r²SCAN+rVV10 single point with electric field gradients (4 atoms, 320 k-points): 9 s on 4 vCPUs (AMD EPYC).", "r²SCAN+rVV10 single point (4 atoms, 320 k-points): 10 s on 4 vCPUs (AMD EPYC).", "Together these used 76 vCPU-seconds."]}}